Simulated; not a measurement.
{"formula": "YZn11", "space_group": "I4_1/amd", "property": "relaxed structure and formation energy", "method": {"name": "r²SCAN", "program": "dft", "known_error": "On alloys and other crystals with few anions or none in our tests, it missed measured formation enthalpies by 0.05 eV per atom and volumes by 1.5% on average. Its competing phases and elements may have used any of our builds. Put on one zero, their energies agreed within 0.13 meV per atom in nine of ten, but about one magnetic run in fifty ended in another state."}, "notes": ["A learned potential took the relaxation's first steps, and DFT finished it. No distortion of lower symmetry was looked for, except any that an order of spins or orbitals brings, so the crystal may be unstable against one.", "The hull is built from a list of measured and predicted phases of these elements, in the same method. Most of those were relaxed by a learned potential and then loosely by DFT, which in a few left the potential's cell as it was.", "In our tests the cohesive energies of 22 transition metals missed by 0.4 eV per atom on average, and a compound carries its elements' errors in proportion.", "The states at the Fermi level are averaged over about 0.1 eV.", "A label such as Zn1 counts that element's sites, in the structure's order.", "The formation energy is relative to hcp Y (ferromagnetic in r²SCAN, unlike the real metal; the moments lower that metal by about 40 meV per Y atom) and hcp Zn.", "Our list of phases has no other structure of this formula, so none was compared."], "structure": {"origin_choice": 2, "cell": {"a": 10.43, "c": 6.707}, "sites": [["Y", "4a", 0, 0.75, 0.125], ["Zn", "4b", 0, 0.25, 0.375], ["Zn", "8d", 0, 0, 0.5], ["Zn", "32i", 0.1216, 0.045, 0.1768]], "relaxed_in": "r²SCAN", "before_relaxation": {"source": "a calculated one from the Open Quantum Materials Database", "space_group": "I4_1/amd", "origin_choice": 2, "cell": {"a": 10.535, "c": 6.779}, "sites": [["Y", "4a", 0, 0.75, 0.125], ["Zn", "4b", 0, 0.25, 0.375], ["Zn", "8d", 0, 0, 0.5], ["Zn", "32i", 0.1209, 0.045, 0.1755]]}}, "values": {"formation_energy_eV_per_atom": -0.232, "energy_above_hull_meV_per_atom": 0, "cohesive_energy_eV_per_atom": 1.92, "band_gap_eV": 0.0, "states_at_fermi_level_per_eV_per_atom": 0.21, "unenhanced_sommerfeld_coefficient_mJ_per_K2_per_mol_of_atoms": 0.49, "density_g_per_cm3": 7.36, "volume_Å3_per_atom": 15.2, "magnetic_order": "none", "dimensions_of_bonding": 3, "is_polar": false, "nearest_neighbours_Å": {"Zn–Zn": 2.54, "Y–Zn": 3.21}, "neighbours": {"Y": "22 Zn (8 at 3.21, 10 at 3.35 and 4 at 3.62 Å)", "Zn1": "12 Zn (4 at 2.74 and 8 at 2.82 Å) and 2 Y at 3.35 Å", "Zn2": "10 Zn (4 at 2.55, 4 at 2.57 and 2 at 2.74 Å) and 2 Y at 3.62 Å", "Zn3": "10 Zn at 2.54 to 2.93 Å and 2 Y at 3.21 and 3.35 Å"}, "lowest_mixture_of_other_formulas": [{"formula": "YZn12", "space_group": "I4/mmm", "share_of_atoms": 0.774, "formation_energy_eV_per_atom": -0.214, "structure_is_from": "the Materials Project"}, {"formula": "Y2Zn17", "space_group": "R-3m", "share_of_atoms": 0.226, "formation_energy_eV_per_atom": -0.283, "structure_is_from": "the Materials Project"}], "energy_above_that_mixture_meV_per_atom": -2}, "notes_on_the_results": {"notes": ["The relaxed crystal is itself among the listed phases, one built by analogy with a form of CeZn₁₁.", "No lower state came from starting with parallel or opposed spins."]}, "run_times": {"relaxation_and_ground_state": ["The learned potential PET-MAD, first guess at the structure, which DFT may not use (24 atoms): 11 s on 4 vCPUs (AMD EPYC).", "r²SCAN single point, 2 runs (24 atoms): 15 s (96 k-points, light settings) and 45 s (32 k-points, spin-polarised) on 4 vCPUs (Intel Xeon).", "r²SCAN single point, 9 runs: from 10 s (24 atoms, 256 k-points) to 91 s (48 atoms, 108 k-points, spin-polarised, light settings) on 16 vCPUs, summing to 5.2 min.", "r²SCAN relaxation (24 atoms, 108 k-points, 4 steps): 25 s on 16 vCPUs (Intel Xeon).", "r²SCAN single point with band energies (24 atoms, 160 k-points, bands at 81 k-points): 16 s on 16 vCPUs (Intel Xeon).", "Together these used 1.7 vCPU-hours."]}}